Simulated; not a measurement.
{"formula": "CuPdS6", "space_group": "P-1", "property": "orbital make-up of the electronic states", "method": {"name": "r²SCAN+rVV10, with Löwdin's projections of the states", "program": "our DFT code", "known_error": "In our tests on 61 crystals, our DFT code and VASP agreed within 0.05 eV on a centre and 1 point on a share nine times in ten, but another choice of orbitals often changes a share by 10 to 60% of itself, and typically moves a centre by 0.1 eV, or by 0.3 for an early metal's d and 0.7 for a metal's p."}, "notes": ["Our DFT code projects the states on free atoms' orbitals, made orthogonal by Löwdin's method, and our own script averages over energy, so counts and shares are approximate.", "A shell's centre is the mean energy of the middle 80% of its filled states, over all its element's atoms, and its marks are the means around their 10% and 90% points. Its count includes its share of the bonds, so a formally empty shell has one too.", "Energies are from the Fermi level, and states are counted down to −12 eV, or −17 for S 3p. A shell may have gaps between its marks, so its centre is a mean and needn't be a level. Weight in a distant band can pull a mark far out, and the centre too.", "Densities of states are of both spins, and are converged to about 5%, except beside narrow peaks and in dips. Those at the Fermi level are averaged over about 0.1 eV, so beside a steep edge they take in its tail.", "The rest of the states lies in shells that aren't named, such as most elements' outer s, or in no orbital, as between the atoms. Most metals' empty p shells aren't projected on, so their neighbours' counts and shares take in part of that weight."], "caution": "The crystal's structure or ground state is in some doubt; see the notes after the results.", "structure": {"cell": {"a": 5.402, "b": 5.404, "c": 6.103, "alpha": 108.88, "beta": 108.96, "gamma": 94.55}, "sites": [["Cu", "1a", 0, 0, 0], ["Pd", "1e", 0.5, 0.5, 0], ["S", "2i", 0.0602, 0.5622, 0.8799], ["S", "2i", 0.3235, 0.0669, 0.6952], ["S", "2i", 0.4244, 0.1771, 0.3001]], "relaxed_in": "r²SCAN+rVV10", "starting_structure": "a calculated one from the Alexandria database"}, "values": {"filled_shells": {"Cu 3d": {"electrons_per_atom": 9.6, "centre_eV": -3.04, "lower_mark_eV": -4.7, "upper_mark_eV": -2.0}, "Pd 4d": {"electrons_per_atom": 8.9, "centre_eV": -3.21, "lower_mark_eV": -5.9, "upper_mark_eV": -1.5}, "S 3p": {"electrons_per_atom": 4.3, "centre_eV": -4.15, "lower_mark_eV": -8.2, "upper_mark_eV": -1.1}}, "states_at_the_fermi_level_per_eV_per_atom": 0.24, "mean_states_per_eV_per_atom_in_ranges_from_the_fermi_level": {"−1.5 to 0 eV": 0.47, "−0.3 to 0 eV": 0.35, "0 to 0.3 eV": 0.27, "0 to 1.5 eV": 0.28}, "shares_at_the_fermi_level_percent": {"S 3p": 68, "Cu 3d": 17, "Pd 4d": 9, "the rest": 6}, "states_at_the_fermi_level_per_eV_per_atom_of_its_element": {"Cu 3d": 0.31, "Pd 4d": 0.17, "S 3p": 0.22}}, "ground_state": {"method": "r²SCAN+rVV10", "program": "our DFT code", "energy_above_hull_meV_per_atom": 83, "magnetic_order": "antiferromagnetic", "kind_of_order_is_decided_in_this_method": false}, "notes_on_the_results": {"notes": ["Within 1.5 eV of the Fermi level the density of states, per eV and atom and averaged over about 0.1 eV, is highest (0.69) at −1.45 eV. Within 1.5 eV of the Fermi level it is lowest (0.11) at +0.65 eV.", "The remaining notes are on the crystal's structure and ground state.", "The magnetic order is undecided, since the lowest states are too close to rank with confidence. Only some starts reach its moments, and DFT often gives such a metal moments that the real one lacks, so this one's may not be real."]}, "run_times": {"this_property": ["Our DFT code, r²SCAN+rVV10 single point with density of states (16 atoms, 168 k-points, 1,176-point k-mesh for the density of states, spin-polarised): 5.9 min on 16 vCPUs (Intel Xeon)."]}}